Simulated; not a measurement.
{"formula": "FeNi2Cu", "space_group": "P4/mmm", "property": "optical response and colour of a metal", "method": {"name": "r²SCAN", "program": "dft", "known_error": "In our tests on 21 metals, its reflectance near 633 nm missed the measured one by 4 percentage points in the median, but by 19 to 28 in copper, TiN and AuAl₂, and in an earlier test by 38 in VN."}, "notes": ["The spectrum is that of independent particles, without local fields or spin–orbit coupling. The free electrons' damping isn't calculated, but taken as 0.1 eV. The transitions between bands are smeared by 0.1 eV, and their lifetimes, which would smooth peaks and dips, are left out.", "A reflectance is a flat surface's at normal incidence, and the colour is that of its mirror reflection in daylight. They and ε are means over polarisations. The film is free-standing and has that mean ε, and the sunlight is AM1.5G. The sphere is far smaller than the wavelength, and a value for a range is a mean over photon energy.", "r²SCAN puts the filled d bands of Cu too high, so any transitions from them begin too low, in a true metal by some tenths of an eV. These are the figures of the magnetic order that is given, and can change much with that order. The plasma energy and colour can be far off if the moments are false.", "The lowest plasmon is taken as the first energy at which ε₁ rises through zero with an ε₂ under 2, or under 5 if that zero is sharp. The strongest peak of energy loss can lie far higher. Over 8 eV ε₁ often grazes zero, so the plasmon can be many eV wide, and another zero could have counted. Its energy hasn't been tested against measurement.", "The remaining notes are on the crystal's structure and ground state.", "r²SCAN puts the magnetic metals Cr, Fe and Co too low in energy beside many of their compounds, so one that has been made can seem unstable, most of all where that element is among its competing phases.", "r²SCAN can give a metal moments that are too large, or that the real one lacks, and can choose the wrong order."], "structure": {"cell": {"a": 2.525, "c": 6.939}, "sites": [["Fe", "1a", 0, 0, 0], ["Ni", "2h", 0.5, 0.5, 0.2488], ["Cu", "1b", 0, 0, 0.5]], "relaxed_in": "r²SCAN", "starting_structure": "a calculated one from the Alexandria database"}, "values": {"unscreened_plasma_energy_of_free_electrons_eV": 6.74, "least_unscreened_plasma_energy_over_polarisations_eV": 6.11, "polarisation_of_plasmon_and_onset": "across c", "lowest_plasmon_eV": 11.46, "interband_onset_eV": null, "reflectance_percent": {"450 nm": 63, "550 nm": 65, "633 nm": 62, "650 nm": 62}, "permittivity_at_633_nm": {"ε1": -6.4, "ε2": 24}, "interband_ε2": {"0.5 eV": 40, "0.75 eV": 30, "1 eV": 29, "1.25 eV": 31, "1.5 eV": 22, "2 eV": 24, "3 eV": 12, "5 eV": 5.1}, "plasmonic_quality_−ε1/ε2_at_633_nm": 0.26, "colour_CIELAB": {"L*": 84, "a*": -3, "b*": 1, "C*": 3}, "sunlight_absorbed_by_an_opaque_piece_percent": 32, "daylight_through_a_10_nm_film_percent": 18, "width_of_hyperbolic_range_eV": 0.0, "absorption_of_a_small_sphere_in_water_um2_per_um3": {"400 to 700 nm": 15, "700 to 1350 nm": 4.6}, "mean_interband_ε2_from_800_to_2500_nm": 30}, "ground_state": {"method": "r²SCAN", "program": "dft", "energy_above_hull_meV_per_atom": 70, "magnetic_order": "ferromagnetic"}, "notes_on_the_results": {"notes": ["The free electrons' plasma energy is 6.74 eV (7.0 across c and 6.1 along c). The plasmon is given for light polarised across c, where the crystal conducts best. With the transitions between bands, the lowest plasmon lies at 11.46 eV, where that polarisation's ε₁ rises through zero and ε₂, with the free electrons' part, is 1.8.", "For light polarised across c, the ε₂ of the transitions between bands is already over 1 at 0.3 eV, the lowest energy that is looked at, so no onset is given. A clear window, in which it stays under 1 just above the plasmon, is looked for only where the plasmon lies under 5 eV.", "The absorption of a small sphere of it in water has no strong, clear peak between 0.5 and 5 eV, but rises to 92 μm² per μm³ by 5 eV. The sphere's plasmon needs ε₁ near −3.5 and a small ε₂."]}, "run_times": {"this_property": ["r²SCAN single point with independent-particle optics (4 atoms, 5,408 k-points, 1,352-point k-mesh for the optics, 71 bands, k·p interpolation between the k-points, spin-polarised): 3.3 min on 4 vCPUs (Intel Xeon)."]}}